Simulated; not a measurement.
{"formula": "Ba2Sn6Bi", "space_group": "P-3m1", "property": "optical response and colour of a metal", "method": {"name": "r²SCAN", "program": "dft", "known_error": "In our tests on 21 metals, its reflectance near 633 nm missed the measured one by 4 percentage points in the median, but by 19 to 28 in copper, TiN and AuAl₂, and in an earlier test by 38 in VN."}, "notes": ["The spectrum is that of independent particles, without local fields or spin–orbit coupling. The free electrons' damping isn't calculated, but taken as 0.1 eV. The transitions between bands are smeared by 0.1 eV, and their lifetimes, which would smooth peaks and dips, are left out.", "A reflectance is a flat surface's at normal incidence, and the colour is that of its mirror reflection in daylight. They and ε are means over polarisations. The film is free-standing and has that mean ε, and the sunlight is AM1.5G. The sphere is far smaller than the wavelength, and a value for a range is a mean over photon energy. The dip is the lowest clear local minimum from 390 to 750 nm, and its place is only rough.", "The lowest plasmon is taken as the first energy at which ε₁ rises through zero with an ε₂ under 2, or under 5 if that zero is sharp. The strongest peak of energy loss can lie far higher. Over 8 eV ε₁ often grazes zero, so the plasmon can be many eV wide, and another zero could have counted. Its energy hasn't been tested against measurement.", "The remaining notes are on the crystal's structure and ground state.", "r²SCAN puts grey tin, the reference for Sn, about 0.1 eV per atom too far below white tin, the metal (against the real difference in Mehl et al., arXiv:2010.07168). So a metal's formation energy can be about 0.1 eV too high for each Sn atom, as our fit to measured intermetallics also finds, with a wide scatter. That changes its energy above the hull only where elemental Sn is a competing phase."], "values": {"unscreened_plasma_energy_of_free_electrons_eV": 4.21, "least_unscreened_plasma_energy_over_polarisations_eV": 3.18, "polarisation_of_plasmon_and_onset": "across c", "lowest_plasmon_eV": 11.21, "interband_onset_eV": null, "reflectance_percent": {"450 nm": 59, "550 nm": 61, "633 nm": 65, "650 nm": 66}, "permittivity_at_633_nm": {"ε1": -8.1, "ε2": 21}, "dip_in_reflectance": {"wavelength_nm": 420, "reflectance_percent": 57}, "interband_ε2": {"0.5 eV": 95, "0.75 eV": 63, "1 eV": 44, "1.25 eV": 35, "1.5 eV": 28, "2 eV": 20, "3 eV": 14, "5 eV": 4.7}, "plasmonic_quality_−ε1/ε2_at_633_nm": 0.39, "colour_CIELAB": {"L*": 83, "a*": 2, "b*": 3, "C*": 4}, "sunlight_absorbed_by_an_opaque_piece_percent": 34, "daylight_through_a_10_nm_film_percent": 23, "width_of_hyperbolic_range_eV": 0.0, "absorption_of_a_small_sphere_in_water_um2_per_um3": {"400 to 700 nm": 15, "700 to 1350 nm": 3.9}, "mean_interband_ε2_from_800_to_2500_nm": 49}, "structure": {"cell": {"a": 7.165, "c": 6.554}, "sites": [["Ba", "2d", "1/3", "2/3", 0.1455], ["Sn", "6i", 0.1885, 0.8115, 0.6526], ["Bi", "1a", 0, 0, 0]], "relaxed_in": "r²SCAN", "starting_structure": "a calculated one from the Alexandria database"}, "ground_state": {"method": "r²SCAN", "program": "dft", "energy_above_hull_meV_per_atom": 84, "magnetic_order": "none"}, "notes_on_the_results": {"notes": ["The free electrons' plasma energy is 4.21 eV (4.6 across c and 3.2 along c). The plasmon is given for light polarised across c, where the crystal conducts best. With the transitions between bands, the lowest plasmon lies at 11.21 eV, where that polarisation's ε₁ rises through zero and ε₂, with the free electrons' part, is 0.42.", "For light polarised across c, the ε₂ of the transitions between bands is already over 1 at 0.3 eV, the lowest energy that is looked at, so no onset is given. A clear window, in which it stays under 1 just above the plasmon, is looked for only where the plasmon lies under 5 eV.", "At 633 nm, by axis, ε is −13 + 17i across c and 2.2 + 27i along c. Depending on the polarisation, it reflects 69% across c and 57% along c, a contrast of 12 points.", "The absorption of a small sphere of it in water has no strong, clear peak between 0.5 and 5 eV, but rises to 97 μm² per μm³ by 5 eV. The sphere's plasmon needs ε₁ near −3.5 and a small ε₂.", "From 1.15 eV to 2.03 eV, ε₁ is negative for one polarisation and positive for another. But to count as hyperbolic it has to be larger in size than ε₂ in both, and no such range is 0.05 eV wide. Within that stretch it comes nearest at 1.48 eV, where ε is −22 + 30i across c and 7.4 + 26i along c."]}, "run_times": {"this_property": ["r²SCAN single point with independent-particle optics (9 atoms, 243 k-points, 149 bands, k·p interpolation between the k-points): 1.9 min on 4 vCPUs (AMD EPYC)."]}}